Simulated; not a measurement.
{"series": "Ions by the loss of X from PdX2, in the gas", "what_changes": "the ligand X", "about": "These values are gathered from the members' own records, and the series may have further members that aren't given here. A pair of members is compared in the methods that have both. The methods disagree on it if two put it in opposite orders, each by more than any stated margin, and it's otherwise too close to tell if one is within that margin. Signs are counted likewise. A percentage is null where the mean size is within the margin. Agreement between methods doesn't show that they're right.", "quantities": [{"quantity": "the threshold at 0 K of dissociative attachment, with the electron on what is lost, in eV", "methods_and_checks": ["A threshold is the least energy that an electron has to bring for the parts at rest, with no barrier or resonance calculated, and a negative one means that the step gives out energy. Single points in PySCF, in a triple-zeta basis with diffuse functions (quadruple zeta for CCSD(T)), on ωB97X-D3(BJ) structures, with a shared spin–orbit shift and, unless the value is vertical, zero-point energy. A member may never have been made. Each ion has the lowest form that any start reached. Other isomers weren't searched for, and may lie lower. Thresholds of attachment aren't checked against measurements."], "members": [{"member": "e⁻ + PdCp2 → PdCp + Cp⁻ (X = Cp)", "note": "The methods disagree on the spin of PdCp2: the singlet is lower in B2GP-PLYP-D3(BJ), by up to 0.18 eV. The relaxed PdCp2 is taken as the triplet in every method. PdCp keeps 1 imaginary mode, of up to 122i cm⁻¹, which pushing the atoms that way didn't remove.", "ωB97M-V": 0.53, "PBE0-D3(BJ)": 0.76, "r²SCAN-D4": 1.03, "B2GP-PLYP-D3(BJ)": 0.83}, {"member": "e⁻ + Pd(allyl)2 → Pd(allyl) + allyl⁻ (X = allyl, allyl)", "note": "ωB97M-V is 0.40 eV from CCSD(T) for this value, so the main value is unsure.", "ωB97M-V": 2.38, "PBE0-D3(BJ)": 2.52, "r²SCAN-D4": 2.66, "B2GP-PLYP-D3(BJ)": 2.73, "CCSD(T)": 2.79}, {"member": "e⁻ + PdH2 → PdH + H⁻ (X = H)", "note": "One start of PdH2 rearranged or fell apart, and ended 1.8 eV lower in the search's def2-SVP. The values are for the intact form.", "ωB97M-V": 0.32, "PBE0-D3(BJ)": 0.54, "r²SCAN-D4": 0.67, "B2GP-PLYP-D3(BJ)": 0.55, "CCSD(T)": 0.36}, {"member": "e⁻ + PdMe2 → PdMe + CH3⁻ (X = Me)", "ωB97M-V": 1.96, "PBE0-D3(BJ)": 2.16, "r²SCAN-D4": 2.34, "B2GP-PLYP-D3(BJ)": 2.31, "CCSD(T)": 2.22}, {"member": "e⁻ + PdF2 → PdF + F⁻ (X = F)", "note": "The singlet of PdF2 lies too close to its triplet to be sure of its spin.", "ωB97M-V": -0.4, "PBE0-D3(BJ)": -0.15, "r²SCAN-D4": 0.21, "B2GP-PLYP-D3(BJ)": -0.42, "CCSD(T)": -0.29}, {"member": "e⁻ + PdCl2 → PdCl + Cl⁻ (X = Cl)", "ωB97M-V": -1.51, "PBE0-D3(BJ)": -1.15, "r²SCAN-D4": -0.84, "B2GP-PLYP-D3(BJ)": -1.4, "CCSD(T)": -1.34}, {"member": "e⁻ + PdBr2 → PdBr + Br⁻ (X = Br)", "ωB97M-V": -1.66, "PBE0-D3(BJ)": -1.41, "r²SCAN-D4": -1.14, "B2GP-PLYP-D3(BJ)": -1.27, "CCSD(T)": -1.34}, {"member": "e⁻ + PdI2 → PdI + I⁻ (X = I)", "note": "ωB97M-V is 0.38 eV from CCSD(T) for this value, so the main value is unsure.", "ωB97M-V": -1.6, "PBE0-D3(BJ)": -1.35, "r²SCAN-D4": -1.15, "B2GP-PLYP-D3(BJ)": -1.02, "CCSD(T)": -1.22}, {"member": "e⁻ + Pd(OH)2 → Pd(OH) + OH⁻ (X = OH, hydroxo)", "ωB97M-V": 0.62, "PBE0-D3(BJ)": 0.94, "r²SCAN-D4": 1.26, "B2GP-PLYP-D3(BJ)": 0.69, "CCSD(T)": 0.72}, {"member": "e⁻ + Pd(O2CH)2 → Pd(O2CH) + O2CH⁻ (X = O2CH, formato)", "ωB97M-V": -0.23, "PBE0-D3(BJ)": -0.1, "r²SCAN-D4": 0.26, "B2GP-PLYP-D3(BJ)": -0.14, "CCSD(T)": 0.09}, {"member": "e⁻ + Pd(OAc)2 → Pd(OAc) + OAc⁻ (X = OAc, acetato)", "ωB97M-V": 0.16, "PBE0-D3(BJ)": 0.31, "r²SCAN-D4": 0.67, "B2GP-PLYP-D3(BJ)": 0.27}, {"member": "e⁻ + Pd(acac)2 → Pd(acac) + acac⁻ (X = acac, acetylacetonato)", "ωB97M-V": 0.6, "PBE0-D3(BJ)": 0.75, "r²SCAN-D4": 1.09, "B2GP-PLYP-D3(BJ)": 0.79}, {"member": "e⁻ + Pd(hfac)2 → Pd(hfac) + hfac⁻ (X = hfac, hexafluoroacetylacetonato)", "ωB97M-V": -0.68, "PBE0-D3(BJ)": -0.49, "r²SCAN-D4": -0.13, "B2GP-PLYP-D3(BJ)": -0.5}], "agreement": {"margin": 0.05, "all methods": {"on_each_member's_sign": {"agree": 11, "disagree": 2}, "on_each_pair's_order": {"agree": 70, "disagree": 4, "too_close_to_tell": 4}}, "PBE0-D3(BJ) against ωB97M-V": {"on_each_member's_sign": {"agree": 13, "disagree": 0}, "on_each_pair's_order": {"agree": 75, "disagree": 0, "too_close_to_tell": 3}, "mean_difference": 0.218, "mean_absolute_difference_as_percent_of_the_mean_size": 22.5, "mean_absolute_difference_in_changes_between_members_as_percent_of_their_mean_size": 5.5}, "r²SCAN-D4 against ωB97M-V": {"on_each_member's_sign": {"agree": 11, "disagree": 2}, "on_each_pair's_order": {"agree": 74, "disagree": 0, "too_close_to_tell": 4}, "mean_difference": 0.495, "mean_absolute_difference_as_percent_of_the_mean_size": 50.9, "mean_absolute_difference_in_changes_between_members_as_percent_of_their_mean_size": 9.0}, "B2GP-PLYP-D3(BJ) against ωB97M-V": {"on_each_member's_sign": {"agree": 13, "disagree": 0}, "on_each_pair's_order": {"agree": 73, "disagree": 3, "too_close_to_tell": 2}, "mean_difference": 0.225, "mean_absolute_difference_as_percent_of_the_mean_size": 23.5, "mean_absolute_difference_in_changes_between_members_as_percent_of_their_mean_size": 13.0}, "CCSD(T) against ωB97M-V": {"on_each_member's_sign": {"agree": 8, "disagree": 1}, "on_each_pair's_order": {"agree": 34, "disagree": 1, "too_close_to_tell": 1}, "mean_difference": 0.234, "mean_absolute_difference_as_percent_of_the_mean_size": 19.8, "mean_absolute_difference_in_changes_between_members_as_percent_of_their_mean_size": 9.1}}}, {"quantity": "the threshold at 0 K of dissociative ionisation, in eV", "methods_and_checks": ["A threshold is the least energy that an electron has to bring for the parts at rest, with no barrier or resonance calculated, and a negative one means that the step gives out energy. Single points in PySCF, in a triple-zeta basis with diffuse functions (quadruple zeta for CCSD(T)), on ωB97X-D3(BJ) structures, with a shared spin–orbit shift and, unless the value is vertical, zero-point energy. A member may never have been made. Each ion has the lowest form that any start reached. Other isomers weren't searched for, and may lie lower. The check that follows covers only the members that are marked as within it. On 16 measured thresholds of dissociative ionisation (of halomethanes, three hydrides and three carbonyls), ωB97M-V is off by a mean of 0.25 eV (2.1%), which passes the limit of 3% that was set beforehand, as do its trends."], "members": [{"member": "e⁻ + PdCp2 → PdCp⁺ + Cp + 2 e⁻ (X = Cp)", "note": "The methods disagree on the spin of PdCp2: the singlet is lower in B2GP-PLYP-D3(BJ), by up to 0.18 eV. The relaxed PdCp2 is taken as the triplet in every method.", "ωB97M-V": 9.3, "PBE0-D3(BJ)": 9.32, "r²SCAN-D4": 9.43, "B2GP-PLYP-D3(BJ)": 9.43}, {"member": "e⁻ + Pd(allyl)2 → Pd(allyl)⁺ + allyl + 2 e⁻ (X = allyl, allyl)", "ωB97M-V": 9.2, "PBE0-D3(BJ)": 9.27, "r²SCAN-D4": 9.35, "B2GP-PLYP-D3(BJ)": 9.42, "CCSD(T)": 9.5}, {"member": "e⁻ + PdH2 → PdH⁺ + H + 2 e⁻ (X = H)", "note": "One start of PdH2 rearranged or fell apart, and ended 1.8 eV lower in the search's def2-SVP. The values are for the intact form.", "ωB97M-V": 9.62, "PBE0-D3(BJ)": 9.86, "r²SCAN-D4": 10.21, "B2GP-PLYP-D3(BJ)": 9.66, "CCSD(T)": 9.59}, {"member": "e⁻ + PdMe2 → PdMe⁺ + CH3 + 2 e⁻ (X = Me)", "ωB97M-V": 9.84, "PBE0-D3(BJ)": 10.08, "r²SCAN-D4": 10.25, "B2GP-PLYP-D3(BJ)": 10.12, "CCSD(T)": 10.14}, {"member": "e⁻ + PdCl2 → PdCl⁺ + Cl + 2 e⁻ (X = Cl)", "ωB97M-V": 11.88, "PBE0-D3(BJ)": 12.04, "r²SCAN-D4": 12.27, "B2GP-PLYP-D3(BJ)": 11.96, "CCSD(T)": 11.96}, {"member": "e⁻ + PdBr2 → PdBr⁺ + Br + 2 e⁻ (X = Br)", "note": "ωB97M-V is 0.38 eV from CCSD(T) for this value, so the main value is unsure. The spin–orbit shift, which is only rough for a transition metal's ions, is 0.31 eV for this value.", "ωB97M-V": 10.83, "PBE0-D3(BJ)": 11.07, "r²SCAN-D4": 11.32, "B2GP-PLYP-D3(BJ)": 11.28, "CCSD(T)": 11.21}, {"member": "e⁻ + PdI2 → PdI⁺ + I + 2 e⁻ (X = I)", "note": "ωB97M-V is 0.42 eV from CCSD(T) for this value, so the main value is unsure. The spin–orbit shift, which is only rough for a transition metal's ions, is 0.57 eV for this value. Its own record has more doubts.", "ωB97M-V": 9.97, "PBE0-D3(BJ)": 10.29, "r²SCAN-D4": 10.47, "B2GP-PLYP-D3(BJ)": 10.57, "CCSD(T)": 10.39}, {"member": "e⁻ + Pd(OH)2 → Pd(OH)⁺ + OH + 2 e⁻ (X = OH, hydroxo)", "ωB97M-V": 11.28, "PBE0-D3(BJ)": 11.37, "r²SCAN-D4": 11.62, "B2GP-PLYP-D3(BJ)": 11.6, "CCSD(T)": 11.51}, {"member": "e⁻ + Pd(O2CH)2 → Pd(O2CH)⁺ + O2CH + 2 e⁻ (X = O2CH, formato)", "note": "In the reference determinant of CCSD(T), Pd(O2CH)⁺ is a mixture of spins (⟨S²⟩ is 0.40, against 0.00 for a pure singlet), which makes CCSD(T) and B2GP-PLYP-D3(BJ) less sure.", "ωB97M-V": 12.4, "PBE0-D3(BJ)": 12.29, "r²SCAN-D4": 12.36, "B2GP-PLYP-D3(BJ)": 12.66, "CCSD(T)": 12.64}, {"member": "e⁻ + Pd(OAc)2 → Pd(OAc)⁺ + OAc + 2 e⁻ (X = OAc, acetato)", "ωB97M-V": 12.01, "PBE0-D3(BJ)": 11.85, "r²SCAN-D4": 11.88, "B2GP-PLYP-D3(BJ)": 11.95}, {"member": "e⁻ + Pd(acac)2 → Pd(acac)⁺ + acac + 2 e⁻ (X = acac, acetylacetonato)", "ωB97M-V": 10.97, "PBE0-D3(BJ)": 10.91, "r²SCAN-D4": 11.03, "B2GP-PLYP-D3(BJ)": 11.12}, {"member": "e⁻ + Pd(hfac)2 → Pd(hfac)⁺ + hfac + 2 e⁻ (X = hfac, hexafluoroacetylacetonato)", "ωB97M-V": 12.22, "PBE0-D3(BJ)": 12.19, "r²SCAN-D4": 12.29, "B2GP-PLYP-D3(BJ)": 12.5}], "agreement": {"margin": 0.05, "all methods": {"on_each_member's_sign": {"agree": 12, "disagree": 0}, "on_each_pair's_order": {"agree": 61, "disagree": 2, "too_close_to_tell": 3}}, "PBE0-D3(BJ) against ωB97M-V": {"on_each_member's_sign": {"agree": 12, "disagree": 0}, "on_each_pair's_order": {"agree": 63, "disagree": 2, "too_close_to_tell": 1}, "mean_difference": 0.085, "mean_absolute_difference_as_percent_of_the_mean_size": 1.3, "mean_absolute_difference_in_changes_between_members_as_percent_of_their_mean_size": 13.3}, "r²SCAN-D4 against ωB97M-V": {"on_each_member's_sign": {"agree": 12, "disagree": 0}, "on_each_pair's_order": {"agree": 62, "disagree": 2, "too_close_to_tell": 2}, "mean_difference": 0.247, "mean_absolute_difference_as_percent_of_the_mean_size": 2.5, "mean_absolute_difference_in_changes_between_members_as_percent_of_their_mean_size": 20.0}, "B2GP-PLYP-D3(BJ) against ωB97M-V": {"on_each_member's_sign": {"agree": 12, "disagree": 0}, "on_each_pair's_order": {"agree": 63, "disagree": 1, "too_close_to_tell": 2}, "mean_difference": 0.229, "mean_absolute_difference_as_percent_of_the_mean_size": 2.2, "mean_absolute_difference_in_changes_between_members_as_percent_of_their_mean_size": 14.9}, "CCSD(T) against ωB97M-V": {"on_each_member's_sign": {"agree": 8, "disagree": 0}, "on_each_pair's_order": {"agree": 28, "disagree": 0}, "mean_difference": 0.24, "mean_absolute_difference_as_percent_of_the_mean_size": 2.3, "mean_absolute_difference_in_changes_between_members_as_percent_of_their_mean_size": 12.7}}}, {"quantity": "the threshold at 0 K of dissociative attachment, with the electron on what remains, in eV", "methods_and_checks": ["A threshold is the least energy that an electron has to bring for the parts at rest, with no barrier or resonance calculated, and a negative one means that the step gives out energy. Single points in PySCF, in a triple-zeta basis with diffuse functions (quadruple zeta for CCSD(T)), on ωB97X-D3(BJ) structures, with a shared spin–orbit shift and, unless the value is vertical, zero-point energy. A member may never have been made. Each ion has the lowest form that any start reached. Other isomers weren't searched for, and may lie lower. Thresholds of attachment aren't checked against measurements."], "members": [{"member": "e⁻ + PdCp2 → PdCp⁻ (rearranged) + Cp (X = Cp)", "note": "PdCp⁻ has 2 stretched or broken Pd–C bonds (3.37 Å). So this value isn't comparable with an intact ion's. The methods disagree on the spin of PdCp2: the singlet is lower in B2GP-PLYP-D3(BJ), by up to 0.18 eV. The relaxed PdCp2 is taken as the triplet in every method.", "ωB97M-V": 1.11, "PBE0-D3(BJ)": 1.2, "r²SCAN-D4": 1.35, "B2GP-PLYP-D3(BJ)": 1.15}, {"member": "e⁻ + Pd(allyl)2 → Pd(allyl)⁻ (rearranged) + allyl (X = allyl, allyl)", "note": "Pd(allyl)⁻ has 1 stretched or broken Pd–C bond (3.87 Å). So this value isn't comparable with an intact ion's.", "ωB97M-V": 2.07, "PBE0-D3(BJ)": 2.01, "r²SCAN-D4": 2.01, "B2GP-PLYP-D3(BJ)": 2.14, "CCSD(T)": 2.17}, {"member": "e⁻ + PdH2 → PdH⁻ + H (X = H)", "note": "One start of PdH2 rearranged or fell apart, and ended 1.8 eV lower in the search's def2-SVP. The values are for the intact form.", "ωB97M-V": 0.08, "PBE0-D3(BJ)": -0.01, "r²SCAN-D4": 0.06, "B2GP-PLYP-D3(BJ)": -0.26, "CCSD(T)": -0.24}, {"member": "e⁻ + PdMe2 → PdMe⁻ + CH3 (X = Me)", "ωB97M-V": 1.09, "PBE0-D3(BJ)": 1.07, "r²SCAN-D4": 1.01, "B2GP-PLYP-D3(BJ)": 0.99, "CCSD(T)": 1.01}, {"member": "e⁻ + PdCl2 → PdCl⁻ + Cl (X = Cl)", "ωB97M-V": 0.16, "PBE0-D3(BJ)": 0.48, "r²SCAN-D4": 0.74, "B2GP-PLYP-D3(BJ)": -0.01, "CCSD(T)": 0.11}, {"member": "e⁻ + PdBr2 → PdBr⁻ + Br (X = Br)", "ωB97M-V": -0.5, "PBE0-D3(BJ)": -0.18, "r²SCAN-D4": 0.07, "B2GP-PLYP-D3(BJ)": -0.29, "CCSD(T)": -0.3}, {"member": "e⁻ + PdI2 → PdI⁻ + I (X = I)", "ωB97M-V": -0.86, "PBE0-D3(BJ)": -0.52, "r²SCAN-D4": -0.34, "B2GP-PLYP-D3(BJ)": -0.47, "CCSD(T)": -0.6}, {"member": "e⁻ + Pd(OH)2 → Pd(OH)⁻ + OH (X = OH, hydroxo)", "ωB97M-V": 1.14, "PBE0-D3(BJ)": 1.29, "r²SCAN-D4": 1.44, "B2GP-PLYP-D3(BJ)": 0.89, "CCSD(T)": 1.0}, {"member": "e⁻ + Pd(O2CH)2 → Pd(O2CH)⁻ (rearranged) + O2CH (X = O2CH, formato)", "note": "Pd(O2CH)⁻ has 1 stretched or broken Pd–O bond (3.22 Å). So this value isn't comparable with an intact ion's.", "ωB97M-V": 1.77, "PBE0-D3(BJ)": 1.78, "r²SCAN-D4": 2.03, "B2GP-PLYP-D3(BJ)": 1.78, "CCSD(T)": 2.11}, {"member": "e⁻ + Pd(OAc)2 → Pd(OAc)⁻ (rearranged) + OAc (X = OAc, acetato)", "note": "Pd(OAc)⁻ has 1 stretched or broken Pd–O bond (4.23 Å). So this value isn't comparable with an intact ion's.", "ωB97M-V": 2.04, "PBE0-D3(BJ)": 2.02, "r²SCAN-D4": 2.26, "B2GP-PLYP-D3(BJ)": 1.88}, {"member": "e⁻ + Pd(acac)2 → Pd(acac)⁻ + acac (X = acac, acetylacetonato)", "ωB97M-V": 2.49, "PBE0-D3(BJ)": 2.75, "r²SCAN-D4": 3.19, "B2GP-PLYP-D3(BJ)": 2.67}, {"member": "e⁻ + Pd(hfac)2 → Pd(hfac)⁻ + hfac (X = hfac, hexafluoroacetylacetonato)", "ωB97M-V": 1.53, "PBE0-D3(BJ)": 1.78, "r²SCAN-D4": 2.18, "B2GP-PLYP-D3(BJ)": 1.74}], "agreement": {"margin": 0.05, "all methods": {"on_each_member's_sign": {"agree": 9, "disagree": 2, "too_close_to_tell": 1}, "on_each_pair's_order": {"agree": 58, "disagree": 5, "too_close_to_tell": 3}}, "PBE0-D3(BJ) against ωB97M-V": {"on_each_member's_sign": {"agree": 11, "disagree": 0, "too_close_to_tell": 1}, "on_each_pair's_order": {"agree": 61, "disagree": 0, "too_close_to_tell": 5}, "mean_difference": 0.129, "mean_absolute_difference_as_percent_of_the_mean_size": 13.0, "mean_absolute_difference_in_changes_between_members_as_percent_of_their_mean_size": 15.3}, "r²SCAN-D4 against ωB97M-V": {"on_each_member's_sign": {"agree": 11, "disagree": 1}, "on_each_pair's_order": {"agree": 58, "disagree": 2, "too_close_to_tell": 6}, "mean_difference": 0.323, "mean_absolute_difference_as_percent_of_the_mean_size": 28.3, "mean_absolute_difference_in_changes_between_members_as_percent_of_their_mean_size": 26.2}, "B2GP-PLYP-D3(BJ) against ωB97M-V": {"on_each_member's_sign": {"agree": 10, "disagree": 1, "too_close_to_tell": 1}, "on_each_pair's_order": {"agree": 60, "disagree": 0, "too_close_to_tell": 6}, "mean_difference": 0.0075, "mean_absolute_difference_as_percent_of_the_mean_size": 14.4, "mean_absolute_difference_in_changes_between_members_as_percent_of_their_mean_size": 20.5}, "CCSD(T) against ωB97M-V": {"on_each_member's_sign": {"agree": 7, "disagree": 1}, "on_each_pair's_order": {"agree": 27, "disagree": 0, "too_close_to_tell": 1}, "mean_difference": 0.0387, "mean_absolute_difference_as_percent_of_the_mean_size": 19.4, "mean_absolute_difference_in_changes_between_members_as_percent_of_their_mean_size": 21.2}}}]}